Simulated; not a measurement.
{"material": "Two layers of HfSe₂, antiparallel, under a vertical pressure of 1 GPa", "series": ["Two layers of HfSe₂, antiparallel: the vertical pressure changes"], "method": "Plane-wave PAW DFT in VASP, with static nuclei and a dipole correction, for a free-standing stack. It's relaxed in r²SCAN+rVV10 at 380 eV and 12×12 k-points, and again in each of rev-vdW-DF2, optB86b-vdW and LDA, on that method's own lattice. The lattice is the lone layer's. HSE06-D3(BJ) gives single points on the r²SCAN+rVV10 structures, at 350 eV and 9×9 k-points. Levels are generalised Kohn–Sham ones, on the mesh and the lines of symmetry, or for HSE06 on its mesh and at the main method's edges and valleys. Spin–orbit coupling is left out unless it's named, and starts with spin were tried in r²SCAN+rVV10. Each layer's type of structure is assumed, and it may never have been made in that form. The whole upper layer is shifted along the cell's long diagonal, and at each shift only its mean place in the plane is held. Each stacking keeps its symmetry, which in the hollows is threefold. Barriers and stresses are read from a Fourier series through those energies and slopes. The pressure is a constant force on the outermost atoms, whose work the energies include. Real bilayers switch by moving their walls, so the barrier gives no coercive field. The FFT grids are set by hand, so that compared runs share them, and VASP warns wherever one is under its accurate size.", "definitions": "In the eclipsed stacking the facing anions lie over each other, and the hollow ones are a third and two thirds of the cell's long diagonal from it. A stacking's letters are its planes' sites from the bottom, with capitals for the anions and a space between layers. Two layers are parallel if the sites run the same way from the first plane of each to its second. The binding energy is against the layers alone on the same lattice, per area of one interface, and a spacing is between the facing planes of atoms. The potential's step is the electrostatic potential in the vacuum above less that below, and so is positive where the dipole points up. An electron's vacuum level is that much higher below than above. The polarisation is the dipole per area, which is ε₀ times the step. The moved electrons are those that cross the middle of a gap as the layers are put together.", "known_errors": ["Against measurements, r²SCAN+rVV10's mean absolute error, as a share of their mean, is 16% for the steps of BN's and four dichalcogenides' parallel stacks of 2 to 6 layers (chiefly Wang et al., arXiv:2108.07659, and Cao et al., arXiv:2407.20303; 14 values, mostly too low; 18% in changes between like cases, with 13 of 16 the right way; mark met); 2.8% for a BN bilayer's steps up to 1.7 GPa (arXiv:2609.30491; 5 values, mostly too high; 13% in changes between like cases, with 10 of 10 the right way; mark met); 6% for the splittings at K between the layers of WSe₂ (2 values; 36% in changes between like cases, with 1 of 1 the right way; mark met); 7% for bilayers' shear modes (10 values, mostly too low; 29% in changes between like cases, with 4 of 4 the right way; mark met); 6% for their breathing modes (7 values, mostly too low; 48% in changes between like cases, with 5 of 5 the right way; mark met); 51% for a shear wall's width in WS₂ (Weston et al., arXiv:1911.12664, who don't define it; 1 value, too high; mark missed); 0.3% for hexagonal layers' lattice constants, against their bulk crystals' (11 values, mostly too high; 2.2% in changes between like cases, with 53 of 53 the right way; mark met); 1.6% for the distances between layers' middles, against their bulk crystals' (13 values, mostly too high; 3.4% in changes between like cases, with 67 of 67 the right way; mark met). The marks are our own, and were set beforehand.", "Barriers and binding energies weren't checked against measurements. In an early sample of these bilayers, the bridge's energy differs from the RPA's by 6% (40 cases, and 30% at worst) in r²SCAN+rVV10, and by 77% (40 cases, mostly above, and 124% at worst) in HSE06-D3(BJ). Neither the RPA nor HSE06-D3(BJ) has its own spacings, on which that energy depends steeply.", "The LDA has no long-range dispersion. Its binding energies in an early sample of bilayers differ from r²SCAN+rVV10's by 34% (144 cases, mostly below, and 50% at worst).", "In an early sample, Quantum ESPRESSO differs from VASP by 7% (47 cases, mostly below, and at worst −9.9 against +1.9 mV) in the step, and 11% (56 cases, mostly below, and 18% at worst) in the bridge's energy. Each such percentage is the sum of the differences' sizes over the sum of the values'. A later case can differ by more than the sample's worst.", "A Janus layer's own step differs between the codes through Quantum ESPRESSO's potentials, which were made for PBE. In one MoSSe layer its step is 11% under VASP's with PseudoDojo's and 5% over with SG15's, while harder potentials move VASP's by under 2%.", "Band edges and gaps weren't checked against measurements. These methods' gaps, HSE06's included, are usually under a free layer's quasiparticle gap."], "layers_from_the_bottom": [{"layer": "HfSe₂", "structure": "octahedral (T)", "r²SCAN+rVV10": {"own_lattice_constant_A": 3.748, "strain_percent": 0.0, "size_of_its_own_step_V": 0.0}}], "symmetry": "The two hollow stackings are each other's mirror images, with the same energy and opposite dipoles. So only the first is listed, and the bridge and the eclipsed stacking have no vertical dipole.", "lattice_constant_A": {"r²SCAN+rVV10": 3.748, "rev-vdW-DF2": 3.734, "optB86b-vdW": 3.728, "LDA": 3.674}, "stackings": {"first hollow": {"sites": "AbC AcB", "spacing_A": {"r²SCAN+rVV10": 3.057, "rev-vdW-DF2": 2.978, "optB86b-vdW": 2.982, "LDA": 2.864}, "potential's_step_mV": {"r²SCAN+rVV10": 70.6, "rev-vdW-DF2": 91.7, "optB86b-vdW": 91.1, "LDA": 122.7, "HSE06-D3(BJ)": 61.3}, "upward_force_left_on_the_upper_layer_eV_per_A_per_cell": {"HSE06-D3(BJ)": -0.144}, "electrons_moved_up_1e12_per_cm2": {"r²SCAN+rVV10": [-1.67]}, "rise_of_the_mean_potential_at_the_atoms_between_the_layers_mV": {"r²SCAN+rVV10": 58.2, "rev-vdW-DF2": 76.5, "rev-vdW-DF2 with spin–orbit coupling": 75.9, "optB86b-vdW": 76.2, "LDA": 100.5, "HSE06": 50.0}, "shear_mode_of_rigid_layers_per_cm": {"r²SCAN+rVV10": 14.0, "rev-vdW-DF2": 14.2, "optB86b-vdW": 14.2, "LDA": 14.2}, "breathing_mode_of_rigid_layers_per_cm": {"r²SCAN+rVV10": 32.4, "rev-vdW-DF2": 33.2, "optB86b-vdW": 33.0, "LDA": 35.0}, "gap_eV": {"r²SCAN+rVV10": 0.866, "rev-vdW-DF2": 0.409, "optB86b-vdW": 0.403, "LDA": 0.174, "HSE06": 1.215}, "valence_and_conduction_edges_against_the_vacuum_above_eV": {"r²SCAN+rVV10": [-5.833, -4.966], "rev-vdW-DF2": [-5.578, -5.169], "optB86b-vdW": [-5.531, -5.128], "LDA": [-5.447, -5.273], "HSE06": [-6.029, -4.814]}, "their_places": {"r²SCAN+rVV10": ["Γ, with 75% and 25% on the layers from the bottom", "M, with 6% and 94% on the layers from the bottom"], "rev-vdW-DF2 with spin–orbit coupling": ["Γ, with 76% and 24% on the layers from the bottom", "M, with 6% and 94% on the layers from the bottom"], "HSE06": ["Γ, with 72% and 28% on the layers from the bottom", "M, with 14% and 86% on the layers from the bottom"]}}, "bridge": {"sites": "midway between the hollows", "energy_over_the_first_hollow_meV_per_cell": {"r²SCAN+rVV10": 19.22, "LDA": 18.23, "HSE06-D3(BJ)": 27.06}, "spacing_A": {"r²SCAN+rVV10": 3.137, "LDA": 2.943}, "upward_force_left_on_the_upper_layer_eV_per_A_per_cell": {"HSE06-D3(BJ)": -0.138}}, "eclipsed": {"sites": "AbC CbA", "energy_over_the_first_hollow_meV_per_cell": {"r²SCAN+rVV10": 106.47, "optB86b-vdW": 105.05, "LDA": 94.83, "HSE06-D3(BJ)": 151.07}, "spacing_A": {"r²SCAN+rVV10": 3.554, "rev-vdW-DF2": 3.465, "optB86b-vdW": 3.467, "LDA": 3.357}, "upward_force_left_on_the_upper_layer_eV_per_A_per_cell": {"HSE06-D3(BJ)": -0.128}}}, "sliding_between_the_hollows": {"change_in_the_step_from_the_first_to_the_second_mV": {"r²SCAN+rVV10": -141.2, "rev-vdW-DF2": -183.5, "optB86b-vdW": -182.3, "LDA": -245.4, "HSE06-D3(BJ)": -122.7}, "half_the_change_in_polarisation_pC_per_m": {"r²SCAN+rVV10": 0.625, "rev-vdW-DF2": 0.812, "optB86b-vdW": 0.807, "LDA": 1.086, "HSE06-D3(BJ)": 0.543}, "methods_agree_on_that_change's_sign": "yes", "barrier_from_the_lower_hollow_meV_per_cell": {"r²SCAN+rVV10": 19.22, "LDA": 18.23}, "barrier_from_the_lower_hollow_meV_per_A2": {"r²SCAN+rVV10": 1.579, "LDA": 1.559}, "largest_shear_stress_out_of_the_lower_hollow_MPa": {"r²SCAN+rVV10": 365.0, "optB86b-vdW": 371.0, "LDA": 371.0}}, "lone_wall_between_opposite_domains": {"model": "These are worked out from each method's sliding curve and the layer's stiffness, by the continuum Frenkel–Kontorova model of two flat sheets that share the strain, and not from a cell with a wall in it. A shear wall runs along the slip, and a tensile one across it. The width is the slip over its steepest gradient.", "layer's_C11_and_C12_N_per_m": {"r²SCAN+rVV10": [78.9, 14.5], "rev-vdW-DF2": [72.4, 13.2], "optB86b-vdW": [73.1, 13.6], "LDA": [75.6, 14.1]}, "shear_wall's_energy_eV_per_nm": {"r²SCAN+rVV10": 0.809, "rev-vdW-DF2": 0.779, "optB86b-vdW": 0.778, "LDA": 0.776}, "shear_wall's_width_nm": {"r²SCAN+rVV10": 3.86, "rev-vdW-DF2": 3.67, "optB86b-vdW": 3.68, "LDA": 3.72}, "tensile_wall's_energy_eV_per_nm": {"r²SCAN+rVV10": 1.267, "rev-vdW-DF2": 1.218, "optB86b-vdW": 1.219, "LDA": 1.216}, "tensile_wall's_width_nm": {"r²SCAN+rVV10": 6.04, "rev-vdW-DF2": 5.74, "optB86b-vdW": 5.77, "LDA": 5.83}}, "r²SCAN+rVV10_along_the_long_diagonal": {"shift_from_the_eclipsed_stacking_A": [0.0, 1.082, 2.164, 2.705, 3.246], "energy_meV_per_cell": [106.47, 62.51, 0.0, 10.77, 19.22], "spacing_A": [3.554, 3.332, 3.057, 3.102, 3.137], "potential's_step_mV": [0.0, 17.4, 70.6, 48.7, 0.0]}, "r²SCAN+rVV10_structure_in_the_first_hollow": {"cell_A": [[3.2462, -1.8742, 0.0], [3.2462, 1.8742, 0.0], [0.0, 0.0, 24.0]], "fractional_positions": {"Se": "0.0000 0.0000 0.3069; 0.6667 0.6667 0.4363; 0.0000 0.0000 0.5637; 0.3333 0.3333 0.6931", "Hf": "0.3333 0.3333 0.3716; 0.6667 0.6667 0.6285"}}, "run_times": ["r²SCAN+rVV10 relaxation in VASP, 7 runs (3 to 6 atoms): 72 to 400 s each on 8 vCPUs (AMD EPYC, Intel Xeon).", "r²SCAN+rVV10 relaxation in VASP, 4 runs (6 atoms): 262 to 870 s each on 16 vCPUs (AMD EPYC, Intel Xeon).", "r²SCAN+rVV10 single point and bands in VASP (6 atoms): 93 s on 16 vCPUs (AMD EPYC).", "r²SCAN+rVV10 single points in VASP (6 atoms): 645 s on 8 vCPUs (AMD EPYC).", "rev-vdW-DF2 relaxation in VASP, 9 runs (3 to 6 atoms): 47 to 677 s each on 8 vCPUs (AMD EPYC).", "rev-vdW-DF2 single point and bands in VASP (6 atoms): 110 s on 8 vCPUs (AMD EPYC).", "rev-vdW-DF2 single point and bands with spin–orbit coupling in VASP (6 atoms): 448 s on 16 vCPUs (AMD EPYC).", "rev-vdW-DF2 single points in VASP (6 atoms): 321 s on 8 vCPUs (AMD EPYC).", "optB86b-vdW relaxation in VASP, 9 runs (3 to 6 atoms): 33 to 669 s each on 8 vCPUs (AMD EPYC, Intel Xeon).", "optB86b-vdW single point and bands in VASP (6 atoms): 104 s on 8 vCPUs (Intel Xeon).", "optB86b-vdW single points in VASP (6 atoms): 503 s on 8 vCPUs (AMD EPYC).", "LDA relaxation in VASP, 9 runs (3 to 6 atoms): 30 to 529 s each on 8 vCPUs (AMD EPYC, Intel Xeon).", "LDA single point and bands in VASP (6 atoms): 69 s on 8 vCPUs (Intel Xeon).", "LDA single points in VASP (6 atoms): 165 s on 8 vCPUs (Intel Xeon).", "HSE06-D3(BJ) single point in VASP, 3 runs (6 atoms): 739 to 1,333 s each on 32 vCPUs (AMD EPYC, Intel Xeon).", "r²SCAN+rVV10 single points with spin in VASP (6 atoms): 598 s on 8 vCPUs (Intel Xeon).", "r²SCAN+rVV10 single points of the layers, together and alone, in VASP (6 atoms): 154 s on 8 vCPUs (Intel Xeon)."]}